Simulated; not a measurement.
{"formula": "Co3S4", "space_group": "C2/m", "property": "refractive index and optical absorption", "method": {"name": "r²SCAN by independent particles, moved to HSE06's gap, without excitons, local fields, phonons or spin–orbit coupling", "program": "dft", "known_error": "We have no test on magnets, and in our tests on 54 other crystals with direct gaps over 1.2 eV, it missed the refractive index measured below the gap by 3% on average."}, "notes": ["HSE06 can open a false gap in a magnetic chalcogenide, pnictide or intermetallic compound of V, Cr, Fe, Co or Ni that is really a metal, or make a real gap far too wide: in one of our tests three times the measured one.", "The onsets share the error of HSE06's gap. In our tests on 44 magnetic insulators of 3d metals, HSE06 missed the measured gap, mostly an edge of absorption, by 0.7 eV on average, and was usually too wide.", "The remaining notes are on the crystal's structure and ground state.", "r²SCAN's large moments can open a gap in a chalcogenide or pnictide of Fe, Co or Ni that is really a metal, as FeSe is, though a real gap may also be over twice as wide.", "r²SCAN can choose the wrong magnetic order, or give one to a crystal that really has none."], "caution": "Some of these results are doubtful; see the notes after them.", "structure": {"cell": {"a": 11.992, "b": 3.363, "c": 5.825, "beta": 119.85}, "sites": [["Co", "2a", 0, 0, 0], ["Co", "4i", 0.2578, 0, 0.2679], ["S", "4i", 0.1356, 0, 0.4599], ["S", "4i", 0.3608, 0, 0.0252]], "relaxed_in": "r²SCAN", "starting_structure": "a calculated one from the Alexandria database"}, "values": {"refractive_index_at_long_wavelengths": 4.19, "electronic_permittivity": 17.5, "refractive_index_at_589_nm": 5.1, "refractive_index_at_589_nm_by_polarisation": {"at 32° from a": 4.08, "at 55° from b": 4.62, "at 37° from b": 6.38}, "birefringence_at_long_wavelengths": 0.306, "birefringence_at_589_nm": 2.3, "abbe_number": null, "onset_of_direct_absorption_at_1_per_μm_eV": 1.32, "onset_above_band_gap_eV": 0.11, "onset_of_direct_absorption_at_10_per_μm_eV": 1.46, "direct_absorption_at_589_nm_per_μm": 52, "efficiency_of_an_ideal_solar_cell_0.5_μm_thick_by_direct_absorption_percent": 29.4}, "ground_state": {"method": "r²SCAN", "program": "dft", "energy_above_hull_meV_per_atom": 65, "magnetic_order": "antiferromagnetic"}, "notes_on_the_results": {"notes": ["Every transition is moved up by 0.99 eV, which makes the least direct gap 1.30 eV, as in HSE06. The band gap in HSE06 is 1.21 eV, and without phonons nothing is absorbed between the two.", "The transition across r²SCAN's least direct gap is weak: its Kane energy 2|p|²/m is 0.64 eV, as a mean over polarisations. The first transition at that point whose mean Kane energy is 1 eV or more lies 0.50 eV higher.", "Some polarisation reaches 1 per μm at 1.30 eV, and at 1.41 eV all of them do, a spread of 0.11 eV. The first polarisation lies at 27° from c and the last at 34° from a, 83° apart.", "Up to 8 eV, the mean ε₂, smoothed by 0.1 eV, has a peak of 24 at 2.2 eV.", "Light of 589 nm lies above the direct gap, so the index there is the real part of a complex one, which we haven't tested and which can change fast with the wavelength. The mean index doesn't rise from 656 nm to 486, where it is 5.25 and 3.95, so it has no Abbe number.", "Sunlight (AM1.5G) offers 39.5 mA/cm² above the band gap of 1.21 eV, of which a film 500 nm thick on a mirror, with no reflection at its front, absorbs 35.0 by direct transitions. With only the radiative loss of a perfect absorber with that gap, a film's efficiency would be 29.4%. That is as uncertain as the absorption near the edge.", "The shift exceeds the gap that it corrects, so the strength of the absorption near the edge is uncertain. Where that absorption is strong, the index is uncertain too, even at long wavelengths. In a magnet one shift for all transitions is crude, and those within an ion's own shell, which colour many such crystals, are missing. Its magnetic order, with its orbitals, has less symmetry than the given structure, and so adds to any difference between polarisations. Domains, or warmth, would average that part out.", "The remaining notes are on the crystal's structure and ground state.", "The crystal lies 65 meV per atom above another structure of this formula, a measured one (COD 1011005) in space group Fd-3m."]}, "run_times": {"this_property": ["HSE06 single point with band energies (14 atoms, 36 k-points, bands at 9 k-points, spin-polarised): 31 s on 16 vCPUs (AMD EPYC).", "r²SCAN single point with independent-particle optics (14 atoms, 240 k-points, 120-point k-mesh for the optics, 149 bands, k·p interpolation between the k-points, spin-polarised): 64 s on 16 vCPUs (AMD EPYC).", "r²SCAN single point with independent-particle optics (14 atoms, 240 k-points, 1 k-point for the optics, 47 empty bands, spin-polarised): 74 s on 16 vCPUs (AMD EPYC).", "Together these used 45 vCPU-minutes."]}}